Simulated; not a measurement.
{"what": "The passage of one Ni atom through monolayer h-BN with no defect, at 4% biaxial tension.", "series": ["Metals through monolayer h-BN with no defect, at 4% biaxial tension (the metal changes)", "Ni through monolayer h-BN with no defect, under biaxial tension (the strain changes)"], "method": "Plane-wave PAW DFT in our DFT code, with a smooth cutoff about 510 eV, Gaussian smearing of 0.01 eV, a dipole correction and a search for lower electronic states at each minimum and top. Structures, and every value that names no other method, are from r²SCAN+rVV10 on Γ alone, at its own lattice constant. The values of HSE06+rVV10, rev-vdW-DF2, RPBE are single points at those structures, and not their own minima or saddles. HSE06's rVV10 has our DFT code's own fitted damping. RPBE has no dispersion. The periodic cell is neutral, with one guest, and the sheet free-standing, with no substrate, metal film or field. Energies are static, with no zero-point or thermal terms, and with collinear spin and no spin–orbit coupling.", "search": "The learned potential PET-MAD-S 1.6 proposed the structures: it dropped the atom on up to ten spots of each face (or of one, where they're alike) and put it at 16 random places in the sheet, all within 2.3 Å of the cell's middle, and relaxed 4 ways through, of which 1 had its minima relaxed in DFT. The minima and tops given here were then relaxed in r²SCAN+rVV10, with every atom free and the cell fixed, the tops by a climbing elastic band. The atom was also dropped on any of the usual sites that those lacked in r²SCAN+rVV10 itself. The path is the lowest over all those hops, which may be joined through copies by symmetry. Hops that looked far lower than the highest weren't climbed. No path was tried on which the atom stays behind in place of one of the sheet's, so a lower route may exist.", "lab_check": "The barriers are unchecked, as we found no measured one for a metal's passage through a known opening. Against related measurements, mostly on supported sheets or bulk crystals, r²SCAN+rVV10 missed two of our marks. Taking a top under the free atom's energy plus 0.3 eV as passable, it gave 4 of 5 reported outcomes (3 of them inferred with DFT's help), but not the only one that was blocked, Au at bilayer silica. For K on graphene it gave a binding 46% (0.46 eV) stronger, and a height just over 7% lower, than those on graphite, against marks of 25% and 7%. It met our marks on 6 bond lengths in graphene's holes (1.2% off on average; 4 are EXAFS fits of N-doped carbon powders) and on adatoms' sites and magnetism (5 of 6 right, but not Co's site).", "known_errors": "The search can miss a lower path or minimum. A second one, with other random starts and twice the effort, moved 5 of 58 random cases' barriers by over 0.1 eV: one down by 0.4 eV (53%), and four up by 8 to 14%. Another learned potential led DFT to a barrier over 0.1 eV lower in 2 of 27 (by 4 to 5%), and to such a deeper minimum in 1 of 28 (by 7% of its binding). Cells about twice as large moved 10 barriers by 0.05 eV on average (1.5% of their mean, but 45% of the smallest), and their binding energies by up to 7%, though the cases that depend most on the k-mesh weren't among them. In 4 cases VASP, on the same structures, differed by up to 0.02 eV in the barrier (at most 8%) and up to 0.13 eV in the binding energy (29% of that one).", "definitions": "A minimum counts if the guest has pulled none of the sheet's atoms from its place, or else only where no other was found. A landing is the lowest such one that an atom dropped from that side relaxed into, which can lie within the sheet, or at which the proposed paths stopped at over 0.5 Å from the middle on that side, if the way from there has the same top. A barrier is the path's top over that landing, so it leaves out the energy to get away again afterwards. The binding energy is the free atom's and the empty sheet's, less that of the deepest minimum that counts, which needn't lie on the path. A height is over the sheet's middle plane, as that lies about the atom. The solid metal is fcc Ni.", "empty_sheet": {"cell": "B36N36", "unstrained_lattice_constant_A": 2.499, "faces_are_alike": true, "widest_straight_channel_radius_to_the_nuclei_A": 1.5, "buckling_A": 0.0, "cell_moment_muB": {"r²SCAN+rVV10": 0.0, "HSE06+rVV10": 0.0, "rev-vdW-DF2": 0.0, "RPBE": 0.0}, "highest_filled_and_lowest_empty_level_from_the_upper_vacuum_eV": {"r²SCAN+rVV10": [-6.19, -1.14], "HSE06+rVV10": [-6.73, -1.08]}}, "free_atom_moment_muB": {"r²SCAN+rVV10": 2.0, "HSE06+rVV10": 2.0, "rev-vdW-DF2": 2.0, "RPBE": 2.0}, "energies": {"barrier_from_above_eV": {"r²SCAN+rVV10": 3.51, "HSE06+rVV10": 3.79, "rev-vdW-DF2": 3.87, "RPBE": 4.2}, "binding_energy_eV": {"r²SCAN+rVV10": 0.96, "HSE06+rVV10": 0.45, "rev-vdW-DF2": 1.39, "RPBE": 0.72}, "top_over_the_free_atom_eV": {"r²SCAN+rVV10": 2.54, "HSE06+rVV10": 3.34, "rev-vdW-DF2": 2.48, "RPBE": 3.48}, "deepest_minimum_over_the_solid_metal_eV": {"r²SCAN+rVV10": 3.88}, "top_over_the_solid_metal_eV": {"r²SCAN+rVV10": 7.39}}, "agreement": {"barrier_from_above": "The 4 functionals span 0.69 eV (20% of r²SCAN+rVV10's value), and agree on the sign.", "binding_energy": "The 4 functionals span 0.94 eV (98% of r²SCAN+rVV10's value), and agree on the sign.", "top_over_the_free_atom": "The 4 functionals span 1.00 eV (39% of r²SCAN+rVV10's value), and agree on the sign."}, "rates": {"about": "log₁₀ of the passages a second of an atom at the upper landing, by Arrhenius's law with an assumed, and not calculated, attempt frequency of 10¹³ per second. It leaves out getting away on the far side, and the atom's leaving by easier ways.", "at_100_C": {"r²SCAN+rVV10": -34.4, "HSE06+rVV10": -38.2, "rev-vdW-DF2": -39.3, "RPBE": -43.7, "spread_in_decades": 9.3}, "at_400_C": {"r²SCAN+rVV10": -13.3, "HSE06+rVV10": -15.4, "rev-vdW-DF2": -16.0, "RPBE": -18.4, "spread_in_decades": 5.2}}, "landing_from_above": {"height_A": 1.74, "nearest_neighbours_A": {"N": [1.82], "B": [2.27, 2.27, 2.27]}, "guest_hirshfeld_moment_muB": 0.0, "guest_bader_charge_e": 0.2, "largest_move_of_a_sheet_atom_A": 0.09, "cell_moment_muB": {"r²SCAN+rVV10": 0.0, "HSE06+rVV10": 0.0, "rev-vdW-DF2": 0.0, "RPBE": 0.0}, "highest_filled_and_lowest_empty_level_from_the_upper_vacuum_eV": {"r²SCAN+rVV10": [-4.32, -2.64], "HSE06+rVV10": [-4.79, -2.27]}}, "top_of_the_path": {"height_A": 0.36, "nearest_neighbours_A": {"B": [1.78, 1.79, 2.1], "N": [1.8, 1.84, 2.02]}, "guest_hirshfeld_moment_muB": 0.0, "guest_bader_charge_e": 0.21, "sheet_bonds_opened": ["B–N from 1.50 to 2.54 Å", "B–N from 1.50 to 2.39 Å"], "largest_move_of_a_sheet_atom_A": 0.85, "cell_moment_muB": {"r²SCAN+rVV10": 0.0, "HSE06+rVV10": 0.0, "rev-vdW-DF2": 0.0, "RPBE": 0.0}, "highest_filled_and_lowest_empty_level_from_the_upper_vacuum_eV": {"r²SCAN+rVV10": [-4.72, -1.87], "HSE06+rVV10": [-5.74, -1.51]}, "energy_of_bending_the_sheet_alone_eV": 6.6}, "path": {"about": "From above to below, in r²SCAN+rVV10. Energies count from the landing from above, and the images' include the smearing's entropy.", "steps": [{"minimum_eV": 0.0, "height_A": 1.74, "nearest_neighbours_A": {"N": [1.82], "B": [2.27, 2.27, 2.27]}}, {"hop": "climbed", "top_eV": 3.51, "images_height_A": [1.74, 1.55, 1.22, 0.36, -0.54, -0.95, -1.46, -1.59, -1.74], "images_eV": [0.0, 0.38, 1.65, 3.51, 3.17, 3.15, 0.6, 0.35, 0.0], "images_cell_moment_muB": [0, 0, 0, 0, 0, 0, 0, 0, 0]}, {"minimum_eV": 0.0, "height_A": -1.74, "nearest_neighbours_A": {"N": [1.82], "B": [2.27, 2.27, 2.27]}}]}, "structures": {"about": "Cartesian positions in Å, from r²SCAN+rVV10, of the guest and of 24 of the sheet's atoms about its way.", "cell": [[15.596, 0.0, 0.0], [-7.798, 13.507, 0.0], [0.0, 0.0, 14.0]], "empty": ["B 0.00 1.50 0.00", "N 1.30 0.75 0.00", "B -1.30 3.75 0.00", "N 0.00 3.00 0.00", "B 2.60 -3.00 0.00", "B 1.30 -0.75 0.00", "N 2.60 -1.50 0.00", "B 2.60 1.50 0.00", "N 3.90 0.75 0.00", "B 1.30 3.75 0.00", "N 2.60 3.00 0.00", "B 3.90 -0.75 0.00", "N -3.90 0.75 0.00", "B -2.60 -3.00 0.00", "N -1.30 -3.75 0.00", "B -3.90 -0.75 0.00", "N -2.60 -1.50 0.00", "B -2.60 1.50 0.00", "N -1.30 0.75 0.00", "N -2.60 3.00 0.00", "B 0.00 -3.00 0.00", "N 1.30 -3.75 0.00", "B -1.30 -0.75 0.00", "N 0.00 -1.50 0.00"], "landing_from_above": ["Ni 1.30 0.75 1.73", "B -0.02 1.51 0.05", "N 1.30 0.75 -0.09", "B -1.30 3.76 0.00", "N -0.01 3.02 0.00", "B 2.60 -3.01 0.00", "B 1.30 -0.78 0.05", "N 2.61 -1.51 0.00", "B 2.62 1.51 0.05", "N 3.92 0.75 0.00", "B 1.30 3.76 0.00", "N 2.60 3.02 0.00", "B 3.91 -0.76 0.00", "N -3.91 0.75 0.00", "B -2.60 -3.00 0.00", "N -1.30 -3.76 0.00", "B -3.90 -0.75 0.00", "N -2.61 -1.50 0.00", "B -2.61 1.50 0.00", "N -1.32 0.75 0.00", "N -2.60 3.00 0.00", "B -0.01 -3.01 0.00", "N 1.30 -3.76 0.00", "B -1.31 -0.76 0.00", "N -0.01 -1.51 0.00"], "top_of_the_path": ["Ni 0.21 0.32 0.27", "B 0.43 1.93 -0.45", "N 1.52 1.15 -0.72", "B -1.30 3.81 -0.08", "N 0.07 3.26 -0.30", "B 2.61 -3.09 0.03", "B 1.30 -1.10 0.08", "N 2.63 -1.60 0.00", "B 2.76 1.66 -0.28", "N 3.94 0.78 -0.07", "B 1.40 3.93 -0.16", "N 2.70 3.15 -0.14", "B 3.90 -0.74 -0.04", "N -3.99 0.71 0.05", "B -2.66 -3.09 0.06", "N -1.34 -3.83 0.08", "B -3.99 -0.79 0.06", "N -2.73 -1.62 0.08", "B -2.67 1.44 0.11", "N -1.58 0.55 0.28", "N -2.58 2.98 0.01", "B -0.04 -3.13 0.11", "N 1.30 -3.83 0.06", "B -1.52 -0.86 0.16", "N -0.06 -1.68 0.16"]}, "run_times": ["relaxation with r²SCAN+rVV10 in our DFT code (2 atoms): 4 s on 8 vCPUs (AMD EPYC).", "starting structures, relaxed by the learned potential PET-MAD-S 1.6 (72 atoms): 56 s on 4 vCPUs (AMD EPYC).", "r²SCAN+rVV10 relaxations in our DFT code, with searches for lower electronic states, 8 runs (72 to 73 atoms): 21 to 1,034 s each on 16 vCPUs (AMD EPYC, AMD EPYC 9755, Intel Xeon).", "a search for resting places and paths, by the learned potential PET-MAD-S 1.6 (73 atoms): 571 s on 8 vCPUs (AMD EPYC).", "r²SCAN+rVV10 climbing elastic band in our DFT code, with a search for lower electronic states at its top (73 atoms): 239 s on 16 vCPUs (AMD EPYC).", "single points in our DFT code, with searches for lower electronic states, by r²SCAN+rVV10, rev-vdW-DF2, RPBE, 4 runs (1 to 73 atoms): 57 to 273 s each on 16 vCPUs (AMD EPYC, Intel Xeon).", "HSE06+rVV10 single point in our DFT code, started from r²SCAN+rVV10's, with searches for lower electronic states, 2 runs (73 atoms): 21 to 35 s each on one H100.", "single points in our DFT code, with searches for lower electronic states, by r²SCAN+rVV10 (72 atoms): 59 s on 16 vCPUs (Intel Xeon).", "HSE06+rVV10 single point in our DFT code, started from r²SCAN+rVV10's, with searches for lower electronic states, 2 runs (1 to 72 atoms): 23 to 33 s each on one H200.", "r²SCAN+rVV10 relaxation of the solid metal in our DFT code (1 atoms): 9 s on 8 vCPUs (AMD EPYC)."]}